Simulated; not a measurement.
{"formula": "SmScHgTl", "space_group": "F-43m", "property": "pair of antisites", "of": {"defect": "Hg and Tl on each other's sites", "charge": 0}, "method": {"name": "r²SCAN supercell, relaxed in a fixed cell", "program": "our DFT code", "known_error": "It wasn't checked against measurement; in our tests larger cells changed it by up to 0.52 eV, and may change it by more where the two atoms aren't neighbours or leave their sites."}, "notes": ["The values leave out spin–orbit coupling.", "The remaining notes are on the crystal's structure and ground state.", "Sm is calculated as trivalent, with its 4f electrons held in the core, so their moment and levels are left out. Its PAW file is pslibrary's, regenerated with an added f projector that was set by agreement with VASP.", "The ground state's values with spin–orbit coupling are our DFT code's without it, plus the changes that VASP finds in r²SCAN, since our DFT code can't add it with our PAW files that hold 4f electrons in the core.", "r²SCAN can give a metal moments that are too large, or that the real one lacks, and can choose the wrong order."], "structure": {"cell": {"a": 7.364}, "sites": [["Sm", "4a", 0, 0, 0], ["Sc", "4b", 0.5, 0.5, 0.5], ["Hg", "4c", 0.25, 0.25, 0.25], ["Tl", "4d", 0.75, 0.75, 0.75]], "relaxed_in": "r²SCAN", "starting_structure": "a calculated one from the Alexandria database"}, "values": {"energy_to_exchange_two_nearby_atoms_eV": 0.11}, "ground_state": {"method": "r²SCAN", "program": "our DFT code", "energy_above_hull_meV_per_atom": 38, "magnetic_order_without_4f_moments": "ferromagnetic"}, "notes_on_the_results": {"notes": ["Two nearby atoms of unlike elements, from among Hg, Sc, Sm and Tl, were exchanged in a ferromagnetic supercell of 48 atoms that repeats every 10.4 Å, and all atoms were relaxed in the fixed cell.", "The cheapest pair is Hg–Tl (3.68 Å), whose exchange takes 0.11 eV.", "The mean distance to the atoms that were nearest to each site goes from 3.19 to 3.21 Å with Tl on Hg's site (4 Sm and 4 Sc) and from 3.19 to 3.16 Å with Hg on Tl's site (4 Sm and 4 Sc).", "It changes the crystal's net moment by −0.45 μB.", "A learned potential (PET-OMat) gave DFT its first guesses, and found no other low minimum by pushing the atoms around this pair, leaving aside any in which it goes back. Also relaxed: Sc–Sm (3.68 Å), 0.04 eV higher; Hg–Sc (3.19 Å), 1.03 eV higher. Part of that comparison is only on the relaxation's coarser k-points. Further pairs were relaxed only with that potential, which puts Sc–Tl (3.19 Å), Hg–Sm (3.19 Å) and Sm–Tl (3.19 Å) higher, though it can misrank them."]}, "run_times": {"this_property": ["The learned potential PET-OMat, relaxations of a supercell with an antisite pair (48 atoms, 6 defect positions): 22 s on 16 vCPUs (AMD EPYC).", "Our DFT code, r²SCAN relaxation in a fixed cell, 4 runs (48 atoms, 18 k-points, spin-polarised): from 68 s (4 steps) to 3.1 min (3 steps) on 16 vCPUs, summing to 8.7 min.", "Our DFT code, r²SCAN single point, 5 runs (48 atoms, spin-polarised): from 75 s (18 k-points) to 15 min (144 k-points) on 16 vCPUs, summing to 27 min.", "Our DFT code, r²SCAN single point, 2 runs (4 atoms, spin-polarised): 20 s (6×6×6 k-mesh) and 56 s (12×12×12 k-mesh) on 4 vCPUs (Intel Xeon).", "Together these used 9.8 vCPU-hours.", "Its runs, timed or not, include those on the perfect crystal."]}}